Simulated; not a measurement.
{"formula": "CrPd15Sb4", "space_group": "P4/mmm", "property": "Mössbauer parameters", "of": {"nucleus": "121Sb"}, "method": {"name": "r²SCAN", "program": "dft", "known_error": "In our tests its isomer shifts missed 16 measured ones by 0.5 mm/s on average, and its quadrupole couplings missed 83 measured ones of various elements, three of them Sb's, by 10% in the median."}, "notes": ["The parameters are for atoms at rest. Velocities are for the γ ray of 37.13 keV. The coupling is eQVzz, for the ground level's tabulated quadrupole moment Q of −543 mb (Stone, IAEA, INDC(NDS)-0833, 2021). A site's number counts its element's sites in the structure's order.", "The hyperfine field rests on the calculated magnetic order, leaves out its orbital and dipolar parts, and isn't given as a value. At Sb in Pd₂MnSb it was 15% too large (Phys. Rev. C 13, OSTI 7362589).", "The isomer shift is against InSb, from the density at the nucleus by a straight line that is fitted to the measured shifts of 16 sites. In our tests that line put InSb itself at +0.47 mm/s, and not at zero. How well it ranks similar crystals hasn't been tested.", "Spin–orbit coupling is left out, which can move the gradients at and beside Sb. In our tests it moved some heavy elements' by next to nothing, and Bi's in Bi₂Se₃ by over half.", "The gradients are those of the magnetic state, whose order, uneven filling of the orbitals or slight distortion can give a site a gradient or an asymmetry that the structure's symmetry forbids.", "The remaining notes are on the crystal's structure and ground state.", "r²SCAN puts the magnetic metals Cr, Fe and Co too low in energy beside many of their compounds, so one that has been made can seem unstable, most of all where that element is among its competing phases.", "r²SCAN can give a metal moments that are too large, or that the real one lacks, and can choose the wrong order."], "caution": "Some of these results are doubtful; see the notes after them.", "values": {"sites": {"Sb1": {"isomer_shift_mm_per_s": 0.68, "quadrupole_coupling_mm_per_s": 0.15, "contact_hyperfine_field_T": null}, "Sb2": {"isomer_shift_mm_per_s": 0.48, "quadrupole_coupling_mm_per_s": -0.36, "Vzz_1e21_V_per_m2": 0.81, "asymmetry": 0, "Vzz_axis": "along c", "contact_hyperfine_field_T": null}}, "mean_isomer_shift_mm_per_s": 0.58}, "structure": {"cell": {"a": 4.003, "c": 19.956}, "sites": [["Cr", "1a", 0, 0, 0], ["Pd", "1c", 0.5, 0.5, 0], ["Pd", "2e", 0, 0.5, 0.5], ["Pd", "2h", 0.5, 0.5, 0.2006], ["Pd", "2h", 0.5, 0.5, 0.4004], ["Pd", "4i", 0, 0.5, 0.0966], ["Pd", "4i", 0, 0.5, 0.2991], ["Sb", "2g", 0, 0, 0.1902], ["Sb", "2g", 0, 0, 0.3971]], "relaxed_in": "r²SCAN", "starting_structure": "a calculated one from the Alexandria database"}, "ground_state": {"method": "r²SCAN", "program": "dft", "energy_above_hull_meV_per_atom": 45, "magnetic_order": "antiferromagnetic"}, "notes_on_the_results": {"notes": ["At Sb1, a coarser mesh of k-points changes the quadrupole coupling by 0.06 mm/s.", "So its gradient, in 10²¹ V/m², isn't given as a value: Vzz = −0.35 along c and η = 0.", "At Sb1 the calculation gives a contact hyperfine field of size 18.9 T.", "At Sb2, a coarser mesh of k-points changes the quadrupole coupling by 0.07 mm/s.", "At Sb2 the calculation gives a contact hyperfine field of size 1.6 T.", "By Löwdin's projections, Sb1's valence shell holds 1.61 s and 3.14 p electrons, of which the p orbital along the axis of Vzz holds 1.06 electrons, and the two across it 1.04 each on average; Sb2's valence shell holds 1.62 s and 3.10 p electrons, of which the p orbital along the axis of Vzz holds 1.03 electrons, and the two across it 1.04 each on average. These counts move charge from anions to cations, so they compare only between sites with like neighbours, and to about 0.03 electron. In our tests an imbalance of under 0.2 electron followed the gradient poorly. In a few test crystals an s electron was worth about −19 mm/s of shift, and a p electron +1."]}, "run_times": {"this_property": ["r²SCAN single point with electric field gradients, 2 runs (40 atoms, spin-polarised): 64 s (100 k-points) and 99 s (243 k-points) on 16 vCPUs (AMD EPYC).", "r²SCAN single point (40 atoms, 196 k-points, spin-polarised): 2.3 min on 16 vCPUs (AMD EPYC).", "Together these used 80 vCPU-minutes."]}}